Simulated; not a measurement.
{"formula": "HfZrSi2O8", "space_group": "I-4m2", "property": "electronic permittivity and Born charges", "method": {"name": "HSE06 perturbation theory, with the ions held, on the structure from r²SCAN", "program": "dft", "known_error": "In our tests of HSE06 on 19 crystals without moments, the electronic permittivity was typically 2% from the measured one, and at worst 35% too low."}, "notes": ["The indices and the reflectance, at normal incidence, hold well below the gap and above the vibrations, and the polarisability is by Clausius and Mossotti's relation. A single permittivity is a mean over directions, and the single index and the reflectance follow from the mean electronic permittivity. The principal indices are listed lowest first, and the birefringence is their spread.", "Tensors have x along a and y in the plane of a and b, and a Born tensor is that of the atom at its site's listed position, with a row for each direction of the field. An element's sites are numbered in the structure's order.", "The structure's stability wasn't tested in HSE06.", "The values leave out spin–orbit coupling.", "The remaining notes are on the crystal's structure and ground state.", "The gap in r²SCAN is typically 20 to 30% too narrow, by our tests."], "values": {"electronic_permittivity": 3.62, "refractive_index": 1.9, "principal_refractive_indices": [1.884, 1.884, 1.938], "birefringence": 0.054, "reflectance_below_the_gap": 0.097, "electronic_polarisability_Å3_per_formula_unit": 14.5, "electronic_permittivity_tensor": [[3.55, 0, 0], [0, 3.55, 0], [0, 0, 3.75]], "born_charges_e": [{"site": "Hf", "mean": 5.07, "tensor": [[5.28, 0, 0], [0, 5.28, 0], [0, 0, 4.66]]}, {"site": "Zr", "mean": 5.12, "tensor": [[5.31, 0, 0], [0, 5.31, 0], [0, 0, 4.73]]}, {"site": "Si1", "mean": 3.59, "tensor": [[3.24, 0, 0], [0, 3.24, 0], [0, 0, 4.28]]}, {"site": "Si2", "mean": 3.52, "tensor": [[3.14, 0, 0], [0, 3.14, 0], [0, 0, 4.29]]}, {"site": "O1", "mean": -2.18, "tensor": [[-3.13, 0, -0.35], [0, -1.17, 0], [-0.2, 0, -2.23]]}, {"site": "O2", "mean": -2.15, "tensor": [[-3.02, 0, -0.32], [0, -1.16, 0], [-0.18, 0, -2.26]]}]}, "structure": {"cell": {"a": 6.603, "c": 5.98}, "sites": [["Hf", "2a", 0, 0, 0], ["Zr", "2c", 0, 0.5, 0.25], ["Si", "2b", 0, 0, 0.5], ["Si", "2d", 0, 0.5, 0.75], ["O", "8i", 0.1836, 0, 0.6804], ["O", "8i", 0.315, 0, 0.0712]], "relaxed_in": "r²SCAN", "starting_structure": "a calculated one from the Alexandria database"}, "ground_state": {"method": "r²SCAN", "program": "dft", "energy_above_hull_meV_per_atom": 0, "magnetic_order": "none"}, "run_times": {"this_property": ["HSE06 single point (12 atoms, 3×3×3 k-mesh): 13 s on 16 vCPUs (AMD EPYC).", "HSE06 DFPT permittivity and Born charges with their ground state (12 atoms, 3×3×3 k-mesh, further k-points of its own for the field's response): 22 s on 16 vCPUs (AMD EPYC).", "Together these used 9.3 vCPU-minutes."]}}